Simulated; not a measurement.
{"formula": "Ba5Nb2O10", "space_group": "Cmc2_1", "property": "second-order optical susceptibility", "method": {"name": "r²SCAN perturbation theory to third order, for the electrons at low frequency with the ions held", "program": "The DFT code, with our own scripts for the figures over directions", "known_error": "In our tests on 17 crystals with gaps over 1.5 eV in r²SCAN, a main entry was typically 15% from the one measured with infrared light and at worst 3 times it, in NaNO₂, and small entries were far rougher."}, "notes": ["The response has local fields but no excitons, and keeps r²SCAN's own gap, which is about 3.2 eV on its k-mesh, though a mesh can miss the band edges.", "d is half of χ⁽²⁾, in Voigt's notation with x, y and z along a, b and c. Symmetry, and Kleinman's at low frequency, gives the entries that aren't listed, and all change sign in the inverted crystal.", "A powder's d is Kurtz and Perry's root mean square over orientations, which ignores phase matching. The largest d is a size, without its sign.", "Miller's ratio is the powder's d over the cube of the mean linear susceptibility.", "The remaining notes are on the crystal's structure and ground state.", "In a wide-gap oxide of Ti, V, Nb, Ta, Mo or W, the gap in r²SCAN is typically 0 to 15% below the measured edge of absorption, by our tests."], "caution": "Some of these results are doubtful; see the notes after them.", "structure": {"cell": {"a": 6.045, "b": 10.602, "c": 18.196}, "sites": [["Ba", "4a", 0, -0.0048, 0], ["Ba", "4a", 0, 0.0039, 0.2698], ["Ba", "4a", 0, 0.3111, 0.6572], ["Ba", "4a", 0, 0.3244, 0.8837], ["Ba", "4a", 0, 0.3476, 0.1123], ["Nb", "4a", 0, 0.3408, 0.4664], ["Nb", "4a", 0, 0.3357, 0.3053], ["O", "4a", 0, 0.071, 0.6358], ["O", "4a", 0, 0.1931, 0.397], ["O", "4a", 0, 0.477, 0.2432], ["O", "4a", 0, 0.5127, 0.503], ["O", "8b", 0.2218, 0.4071, 0.3807], ["O", "8b", 0.2289, 0.2373, 0.2602], ["O", "8b", 0.2398, 0.2848, 0.5247]], "relaxed_in": "r²SCAN", "starting_structure": "a calculated one from the Materials Project"}, "values": {"powder_d_pm_per_V": 1.37, "largest_d_with_pump_and_harmonic_polarised_alike_pm_per_V": 1.94, "light_polarised_for_that_d": "at θ = 56° from z and φ = 90° from x", "d_pm_per_V": {"d32": -1.72, "d31": 1.51, "d33": 0.24}, "refractive_indices_for_light_polarised": {"along a": 1.988, "along b": 2.007, "along c": 2.05}, "miller_ratio_pm_per_V": 0.048}, "ground_state": {"method": "r²SCAN", "program": "dft", "energy_above_hull_meV_per_atom": 17, "magnetic_order": "none"}, "notes_on_the_results": {"notes": ["A vibration at Γ is imaginary, at 77i cm⁻¹, so in r²SCAN the crystal would distort, unless zero-point motion or heat holds it. The values are for the structure as it stands."]}, "run_times": {"this_property": ["r²SCAN DFPT Raman tensors and χ⁽²⁾ with their ground state (34 atoms, 9 k-points, 32-point k-mesh for the density and further k-points of its own for the field's response): 13 s on one H100 GPU."]}}